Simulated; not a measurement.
{"formula": "YPtSn2", "space_group": "P4/nmm", "property": "optical response and colour of a metal", "method": {"name": "r²SCAN", "program": "dft", "known_error": "In our tests on 21 metals, its reflectance near 633 nm missed the measured one by 4 percentage points in the median, but by 19 to 28 in copper, TiN and AuAl₂, and in an earlier test by 38 in VN."}, "notes": ["The spectrum is that of independent particles, without local fields or spin–orbit coupling. The free electrons' damping isn't calculated, but taken as 0.1 eV. The transitions between bands are smeared by 0.1 eV, and their lifetimes, which would smooth peaks and dips, are left out.", "A reflectance is a flat surface's at normal incidence, and the colour is that of its mirror reflection in daylight. They and ε are means over polarisations. The film is free-standing and has that mean ε, and the sunlight is AM1.5G. The sphere is far smaller than the wavelength, and a value for a range is a mean over photon energy.", "The lowest plasmon is taken as the first energy at which ε₁ rises through zero with an ε₂ under 2, or under 5 if that zero is sharp. The strongest peak of energy loss can lie far higher. Over 8 eV ε₁ often grazes zero, so the plasmon can be many eV wide, and another zero could have counted. Its energy hasn't been tested against measurement.", "The remaining notes are on the crystal's structure and ground state.", "r²SCAN puts grey tin, the reference for Sn, about 0.1 eV per atom too far below white tin, the metal (against the real difference in Mehl et al., arXiv:2010.07168). So a metal's formation energy can be about 0.1 eV too high for each Sn atom, as our fit to measured intermetallics also finds, with a wide scatter. That changes its energy above the hull only where elemental Sn is a competing phase."], "caution": "The crystal's structure or ground state is in some doubt; see the notes after the results.", "values": {"unscreened_plasma_energy_of_free_electrons_eV": 4.74, "least_unscreened_plasma_energy_over_polarisations_eV": 1.03, "polarisation_of_plasmon_and_onset": "across c", "lowest_plasmon_eV": 13.4, "interband_onset_eV": null, "reflectance_percent": {"450 nm": 49, "550 nm": 53, "633 nm": 53, "650 nm": 53}, "permittivity_at_633_nm": {"ε1": 3.9, "ε2": 19}, "interband_ε2": {"0.5 eV": 21, "0.75 eV": 13, "1 eV": 20, "1.25 eV": 19, "1.5 eV": 17, "2 eV": 19, "3 eV": 16, "5 eV": 9.2}, "colour_CIELAB": {"L*": 77, "a*": 0, "b*": 3, "C*": 3}, "sunlight_absorbed_by_an_opaque_piece_percent": 43, "daylight_through_a_10_nm_film_percent": 25, "width_of_hyperbolic_range_eV": 0.57, "absorption_of_a_small_sphere_in_water_um2_per_um3": {"400 to 700 nm": 16, "700 to 1350 nm": 5.7}, "mean_interband_ε2_from_800_to_2500_nm": 17}, "structure": {"origin_choice": 2, "cell": {"a": 4.356, "c": 9.89}, "sites": [["Y", "2c", 0.25, 0.25, 0.2558], ["Pt", "2c", 0.25, 0.25, 0.8251], ["Sn", "2a", 0.75, 0.25, 0], ["Sn", "2c", 0.25, 0.25, 0.5593]], "relaxed_in": "r²SCAN", "starting_structure": "a calculated one from the Alexandria database"}, "ground_state": {"method": "r²SCAN", "program": "dft", "energy_above_hull_meV_per_atom": 85, "magnetic_order": "none"}, "notes_on_the_results": {"notes": ["The free electrons' plasma energy is 4.74 eV (5.8 across c and 1.0 along c). The plasmon is given for light polarised across c, where the crystal conducts best. That polarisation's ε₁ first rises through zero at 2.79 eV, but with an ε₂ of 11 that is too damped to count as a plasmon. The lowest zero that is sharp, or has little loss, is the plasmon at 13.40 eV.", "Up to 8 eV, the mean ε₂ of the transitions between bands has a local peak of 21 at 1.1 eV. For light polarised across c, the ε₂ of the transitions between bands is already over 1 at 0.3 eV, the lowest energy that is looked at, so no onset is given. A clear window, in which it stays under 1 just above the plasmon, is looked for only where the plasmon lies under 5 eV.", "At 633 nm, by axis, ε is −2.0 + 16i across c and 16 + 26i along c.", "The absorption of a small sphere of it in water has no strong, clear peak between 0.5 and 5 eV, but rises to 46 μm² per μm³ by 5 eV. The sphere's plasmon needs ε₁ near −3.5 and a small ε₂.", "From 0.3 eV, the lowest energy that is looked at, to 0.87 eV the crystal is hyperbolic: ε₁ is negative for one polarisation and positive for another, and in both larger in size than ε₂. The loss matters least at 0.56 eV, where ε is −97 + 37i across c and 26 + 10i along c. Its upper end is set by the negative ε₁, and just beyond it ε is −25 + 26i across c.", "The remaining notes are on the crystal's structure and ground state.", "Another structure of this formula, one built by analogy with a form of YPtGe₂, in space group Immm, lies 8 meV per atom below the crystal."]}, "run_times": {"this_property": ["r²SCAN single point with independent-particle optics (8 atoms, 294 k-points, 147-point k-mesh for the optics, 131 bands, k·p interpolation between the k-points): 1.7 min on 4 vCPUs (Intel Xeon)."]}}